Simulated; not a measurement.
{"formula": "BaCoAm2S5", "space_group": "I4/mcm", "property": "plasma frequency and Fermi velocity", "method": {"name": "r²SCAN", "program": "The DFT code and BoltzTraP2 26.3.1", "known_error": "In our tests on 28 metals, its plasma frequencies missed the measured ones by 13% in the median and were mostly too high, most of all in the magnets Fe and FeSn, at 1.7 and 2.6 times the measured."}, "notes": ["BoltzTraP2 interpolated the bands from 338 irreducible k-points. The sums over the Fermi surface are at 300 K, without spin–orbit coupling. The plasma frequency is Drude's, unscreened. All electrons are taken to have one mean free path λ, which isn't calculated. Correlations that make electrons heavier are left out.", "In reality an actinide's 5f bands are much changed by spin–orbit coupling and by correlation, which are left out, so these figures are only a rough guide wherever those bands reach the Fermi level.", "These are the figures of the magnetic order that is given, and can change much with that order.", "The remaining notes are on the crystal's structure and ground state.", "Nearly all the compounds of Am from which the hull is built are copies of like elements' compounds, so a missing competing phase is likelier than usual.", "A partly filled 5f shell has several states in r²SCAN, and a calculation can end in one that is up to 0.1 eV per atom above the lowest, with another gap and another ranking of the magnetic orders. In our tests against measurement, r²SCAN bound trivalent americium too weakly, by about 0.8 eV for each Am atom, and tetravalent by 0.4. So it can make americium divalent where it really isn't.", "The ground state's moments on americium are the spins alone, without the orbital moments that spin–orbit coupling brings. In trivalent americium, the usual kind, the orbital moment cancels the spin, so americium may really have no moment.", "r²SCAN puts the filled 5f levels of americium too high and the empty ones too low, which can close a gap, and then makes its magnetic order unreliable.", "Without a U, r²SCAN can turn an insulating sulfide or selenide with moments into a metal, as r²SCAN did GaV₄S₈ in our tests, though most such metals had no gap in HSE06 either.", "r²SCAN can give a metal moments that are too large, or that the real one lacks, and can choose the wrong order."], "values": {"plasma_frequency_eV": 0.58, "rms_fermi_velocity_1e5_m_per_s": 0.66, "resistivity_times_mean_free_path_1e-16_ohm_m2": 105, "lowest_plasma_frequency_eV": 0.53, "highest_plasma_frequency_eV": 0.67, "resistivity_times_mean_free_path_along_best_axis_1e-16_ohm_m2": 78.8, "resistivity_times_mean_free_path_along_worst_axis_1e-16_ohm_m2": 126, "spin_polarisation_of_current_percent": 100}, "structure": {"cell": {"a": 7.774, "c": 13.421}, "sites": [["Ba", "4a", 0, 0, 0.25], ["Co", "4b", 0, 0.5, 0.25], ["Am", "8h", 0.1621, 0.6621, 0], ["S", "4c", 0, 0, 0], ["S", "16l", 0.1476, 0.6476, 0.3642]], "relaxed_in": "r²SCAN", "starting_structure": "a guess, made by putting other elements into another crystal's structure, with its cell estimated from like compounds, by learned potentials and a fit to DFT's volumes"}, "ground_state": {"method": "r²SCAN", "program": "dft", "energy_above_hull_meV_per_atom": 25, "magnetic_order": "ferrimagnetic"}, "notes_on_the_results": {"notes": ["The plasma frequency is 0.53 eV in the ab plane and 0.67 along c, with a root mean square of 0.58.", "The resistivity times λ is 126 × 10⁻¹⁶ Ω m² in the ab plane and 78.8 along c, with a harmonic mean of 105.", "The mean plasma frequency is 0.58 eV for the majority spin and 0.00 eV for the minority spin, which add in squares. In these sums the two spins have 0.67 and 0.00 states per eV and atom. With one relaxation time, the current's spin polarisation is 100%, in favour of the majority spin."]}, "run_times": {"this_property": ["r²SCAN single point with band energies, 7 runs (18 atoms, 245 k-points, spin-polarised): from 1.7 min (bands at 27 k-points) to 11 min (bands at 320 k-points) on 16 vCPUs (Intel Xeon), summing to 30 min.", "BoltzTraP2, band interpolation and Boltzmann transport, 4 runs (18 atoms, 17 bands): from 3 s (27 irreducible k-points) to 5 s (338 irreducible k-points) on 4 vCPUs (Intel Xeon), summing to 16 s.", "Together these used 8.0 vCPU-hours."]}}